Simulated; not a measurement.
{"formula": "BaAl2Te4", "space_group": "P4/nbm", "property": "relaxed structure and formation energy", "method": {"name": "r²SCAN+rVV10", "program": "dft", "known_error": "On compounds with a large volume per atom in our tests, it missed measured formation enthalpies by 0.06 eV per atom and volumes by 1.7% on average. Its competing phases and elements may have used any of our builds. Put on one zero, their energies agreed within 0.13 meV per atom in nine of ten, but about one magnetic run in fifty ended in another state."}, "notes": ["A learned potential took the relaxation's first steps, and DFT finished it. No distortion of lower symmetry was looked for, except any that an order of spins or orbitals brings, so the crystal may be unstable against one.", "The values with spin–orbit coupling rest on a further run, with no atom moved. All the others leave it out.", "The hull is built from a list of measured and predicted phases of these elements, in the same method. Most of those were relaxed by a learned potential and then loosely by DFT, which in a few left the potential's cell as it was.", "A label such as Al1 counts that element's sites, in the structure's order.", "The formation energy is relative to bcc Ba, fcc Al and trigonal Te.", "The gap in r²SCAN+rVV10 is typically 20 to 30% too narrow, by our tests.", "With spin–orbit coupling a gap in r²SCAN+rVV10 is usually too narrow, so it needn't be nearer the real one than the gap without."], "structure": {"origin_choice": 2, "cell": {"a": 8.551, "c": 6.709}, "sites": [["Ba", "2a", 0.25, 0.25, 0], ["Al", "2c", 0.75, 0.25, 0], ["Al", "2d", 0.75, 0.25, 0.5], ["Te", "8m", 0.0821, 0.9179, 0.2513]], "relaxed_in": "r²SCAN+rVV10", "before_relaxation": {"source": "a measured one from the Crystallography Open Database", "space_group": "P4/nbm", "origin_choice": 2, "cell": {"a": 8.516, "c": 6.713}, "sites": [["Ba", "2a", 0.25, 0.25, 0], ["Al", "2c", 0.75, 0.25, 0], ["Al", "2d", 0.75, 0.25, 0.5], ["Te", "8m", 0.082, 0.918, 0.2516]]}}, "values": {"formation_energy_eV_per_atom": -1.062, "energy_above_hull_meV_per_atom": 0, "cohesive_energy_eV_per_atom": 3.88, "band_gap_eV": 1.93, "gap_is_direct": true, "least_direct_gap_eV": 1.93, "density_g_per_cm3": 4.75, "volume_Å3_per_atom": 35.04, "magnetic_order": "none", "formation_energy_with_spin_orbit_eV_per_atom": -1.052, "band_gap_with_spin_orbit_eV": 1.69, "least_direct_gap_with_spin_orbit_eV": 1.69, "dimensions_of_bonding": 3, "is_polar": false, "nearest_neighbours_Å": {"Al–Te": 2.63, "Ba–Te": 3.6}, "neighbours": {"Ba": "8 Te at 3.60 Å", "Al1": "4 Te at 2.64 Å [AlTe₄ tetrahedron, angles 101 to 114°]", "Al2": "4 Te at 2.63 Å [AlTe₄ tetrahedron, angles 101 to 114°]", "Te": "2 Al at 2.63 and 2.64 Å (79° apart) and 2 Ba at 3.60 Å"}, "shortest_distances_of_other_pairs_Å": {"Al–Al": 3.35}, "lowest_mixture_of_other_formulas": [{"formula": "BaAl4Te7", "space_group": "Pmn2_1", "share_of_atoms": 0.857, "formation_energy_eV_per_atom": -0.805, "structure_is_by_analogy": true}, {"formula": "BaTe", "space_group": "Fm-3m", "share_of_atoms": 0.143, "formation_energy_eV_per_atom": -2.114, "structure_is_from": "the Materials Project"}], "energy_above_that_mixture_meV_per_atom": -70}, "measured": ["Measured at an unlisted temperature: a = 8.516 Å and c = 6.713 Å (Revue de Chimie Minerale 19, 263, 1982; COD 1536649). The relaxed volume is 0.8% larger. In the measured cell, the relaxed fractional coordinates put every atom within 0.01 Å of its measured place.", "Measured: volume 34.77 Å³/atom (diffraction)."], "notes_on_the_results": {"notes": ["Through its 8 Te, Ba shares edges with 4 Ba and 4 Al, and corners with 8 Al. Through its 4 Te, Al1 shares edges with 4 Ba and 2 Al. Through its 4 Te, Al2 shares edges with 2 Al, and corners with 8 Ba.", "Another structure of this formula, one built by analogy with a form of BaIn₂Te₄, in space group Cccm, lies 2 meV per atom above the crystal, which counts as a tie, and has nearly the same volume.", "The relaxed crystal is itself among the listed phases, one from the Materials Project, and the Materials Project or the COD lists a sample in its space group.", "No moments survive from a start with parallel spins.", "The band gap is direct, at Γ."]}, "run_times": {"relaxation_and_ground_state": ["r²SCAN+rVV10 single point, 2 runs (14 atoms): 8 s (3×3×3 k-mesh) and 14 s (24 k-points, spin-polarised) on 4 vCPUs (AMD EPYC).", "r²SCAN+rVV10 relaxation (14 atoms, 24 k-points, 7 steps): 45 s on 4 vCPUs (AMD EPYC).", "r²SCAN+rVV10 relaxation (14 atoms, 72 k-points, 2 steps): 9 s on 16 vCPUs (AMD EPYC).", "r²SCAN+rVV10 single point with band energies (14 atoms, 24 k-points, bands at 34 k-points): 9 s on 16 vCPUs (AMD EPYC).", "r²SCAN+rVV10 single point with band energies (14 atoms, 24 k-points, bands at 11 k-points): 12 s on 4 vCPUs (AMD EPYC).", "r²SCAN+rVV10+SOC single point with band energies, 2 runs (14 atoms, 3×3×3 k-mesh): 14 s (with a search for the band edges over many further k-points) and 15 s (bands at 10 k-points) on 16 vCPUs (AMD EPYC).", "Together these used 18 vCPU-minutes."]}}